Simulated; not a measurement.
{"formula": "LiGd2MoO6", "space_group": "C2/m", "property": "effective masses", "method": {"name": "r²SCAN+U without spin–orbit coupling or phonons, as the bare bands' conductivity masses, averaged over each edge's carriers at 300 K", "program": "The DFT code and BoltzTraP2 26.3.1"}, "notes": ["A carrier's mass is the harmonic mean over directions.", "The distance to the next band is the least at one k-point, among the states within 0.1 eV of the edge.", "Spin–orbit coupling on its heavy atoms can change the masses markedly.", "The moments are held in their order, which a real crystal may have lost at 300 K. Another order, even of nearly the same energy, can halve or double a heavy mass.", "Values are capped at 50 mₑ. A heavier mass is only rough, and the interpolation's noise can make it far too light.", "These masses can depend strongly on the U, and with the same U two codes differed by a quarter in one of our tests. Real carriers in such a crystal may hop as small polarons, which are left out.", "The remaining notes are on the crystal's structure and ground state.", "The gap in r²SCAN+U may be too narrow, but a U on Mo or W can also open a gap in a crystal that is really a metal.", "r²SCAN+U can choose the wrong magnetic order, or give one to a crystal that really has none."], "caution": "Some of these results are doubtful; see the notes after them.", "values": {"electron_mass_mₑ": 6.7, "electron_masses_by_direction_mₑ": {"at 2° from a": 3.6, "along b": 7.8, "at 2° from the normal to the ab plane": 21}, "electron_density_of_states_mass_mₑ": 11, "effective_density_of_conduction_states_at_300_K_per_cm3": 9.4e+20, "distance_to_the_next_conduction_band_of_its_spin_eV": 0.11, "hole_mass_mₑ": 6.0, "hole_masses_by_direction_mₑ": {"along b": 2.1, "at 8° from the normal to the ab plane": "over 50", "at 8° from a": "over 50"}, "hole_density_of_states_mass_mₑ": 12, "effective_density_of_valence_states_at_300_K_per_cm3": 1e+21, "distance_to_the_next_valence_band_of_its_spin_eV": 1.73}, "structure": {"cell": {"a": 9.506, "b": 5.465, "c": 5.533, "beta": 123.99}, "sites": [["Li", "2a", 0, 0, 0], ["Gd", "4i", 0.2531, 0, 0.7867], ["Mo", "2d", 0, 0.5, 0.5], ["O", "4i", 0.2717, 0, 0.3916], ["O", "8j", 0.0687, 0.2539, 0.8153]], "relaxed_in": "r²SCAN+U (U = 2.7 eV on Mo)", "starting_structure": "a calculated one from the Alexandria database"}, "ground_state": {"method": "r²SCAN+U", "program": "dft", "energy_above_hull_meV_per_atom": 70, "magnetic_order": "antiferromagnetic"}, "notes_on_the_results": {"notes": ["Holes: 2.08 mₑ along b, 54 at 8° from the normal to the ab plane and 370 at 8° from a, with a harmonic mean of 5.96. Their density-of-states mass, with all bands and valleys, is 11.7 mₑ. At the edge's own wavevector, the next band of its spin lies 1.98 eV lower. Among the states within 0.1 eV of the edge, that vertical distance falls to about 1.73 eV.", "The magnetic cell is twice as large as the crystal's primitive cell. That folds the bands, so the next band can be the same one, brought from another wavevector.", "The remaining notes are on the crystal's structure and ground state.", "Another structure of this formula, one built by analogy with a form of LiLa₂MoO₆, in space group P2_1/c, lies 48 meV per atom below the crystal."], "on_the_method": {"known_error": "We have no test on magnets or on bands as narrow as its electrons' and holes', whose masses depend strongly on the functional and the U, and whose real carriers often hop as small polarons."}}, "run_times": {"this_property": ["r²SCAN+U single point with band energies, 6 runs (20 atoms, 192 k-points, spin-polarised): from 11 s (bands at 1 k-point) to 89 s (bands at 320 k-points) on 16 vCPUs (Intel Xeon), summing to 4.5 min.", "BoltzTraP2, band interpolation and Boltzmann transport (20 atoms, 6 bands, 350 irreducible k-points): 4 s on 4 vCPUs (AMD EPYC).", "Together these used 73 vCPU-minutes."]}}